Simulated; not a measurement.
{"material": "amorphous Sb₃₀Te₃₈Se₃₂", "nominal_atomic_percent": {"Sb": 30.0, "Se": 32.0, "Te": 38.0}, "how_its_cells_were_made": "A learned potential (a NEP) cooled 6 melts of about 100 atoms (starting temperature 1200 K) at 0.7 K/ps, under 0.3 GPa, and another, PET-MAD, annealed them. VASP, in r²SCAN+rVV10 without spin, then relaxed each glass's atoms and volume at 0 K. The melts were cooled under a load, which was chosen to bring six trial glasses near their measured densities. So fast a quench leaves more disorder than a real glass has, and the composition may really crystallise or unmix.", "remarks": ["Some of these results are doubtful; see the notes after them."], "cell": "Number 5 of 5. One cell's values scatter about the glass's.", "atoms_in_the_cell": {"Sb": 30, "Se": 32, "Te": 38}, "structure": {"method": "A learned potential's quench, last relaxed in r²SCAN+rVV10 by our DFT code.", "cubic_cell_side_angstrom": 14.864, "positions_angstrom": {"Sb": [[6.2, 6.63, 0.55], [7.86, 4.61, 7.87], [4.66, 6.88, 4.34], [13.67, 0.86, 11.02], [3.22, 10.2, 4.96], [4.81, 5.02, 10.94], [12.54, 9.05, 1.54], [6.8, 14.54, 4.93], [9.22, 0.88, 7.91], [3.76, 0.02, 7.44], [13.95, 6.26, 3.11], [9.97, 11.13, 3.64], [9.65, 11.61, 11.42], [5.93, 10.32, 12.93], [3.46, 7.57, 8.45], [6.69, 14.4, 11.47], [11.95, 12.87, 8.07], [14.21, 10.86, 5.44], [14.53, 2.08, 0.89], [11.36, 1.92, 3.25], [12.4, 13.25, 1.43], [0.58, 12.09, 9.94], [1.43, 13.78, 13.22], [1.56, 4.04, 8.9], [12.06, 6.59, 6.17], [9.53, 8.22, 12.61], [9.01, 3.77, 0.14], [5.13, 11.34, 8.85], [2.33, 5.84, 0.19], [4.82, 2.26, 0.13]], "Se": [[3.06, 12.37, 7.6], [3.6, 9.64, 10.08], [1.37, 9.67, 6.7], [9.36, 14.33, 5.64], [12.08, 12.72, 3.99], [12.91, 12.65, 10.49], [11.97, 4.9, 4.01], [14.54, 6.96, 5.57], [4.7, 0.25, 13.34], [3.63, 14.39, 4.89], [4.7, 12.74, 11.01], [11.45, 8.96, 3.98], [5.93, 8.62, 2.44], [3.89, 3.03, 9.4], [2.45, 6.26, 10.66], [6.64, 3.93, 13.83], [8.31, 9.55, 10.63], [4.26, 5.17, 1.8], [6.31, 14.29, 7.49], [13.79, 0.67, 2.95], [9.51, 3.08, 6.45], [1.5, 14.77, 10.81], [5.8, 6.66, 9.14], [14.3, 13.03, 6.92], [7.79, 9.02, 14.41], [8.62, 13.11, 9.63], [11.8, 0.61, 8.16], [0.94, 11.35, 12.43], [5.1, 8.77, 6.23], [2.57, 8.14, 3.4], [13.86, 14.8, 13.53], [11.78, 2.79, 0.88]], "Te": [[8.55, 5.65, 11.76], [12.37, 9.17, 8.06], [9.02, 8.62, 7.28], [5.97, 2.94, 3.69], [1.08, 12.32, 3.58], [2.85, 1.83, 3.95], [0.59, 1.48, 7.81], [14.39, 8.05, 13.63], [2.75, 3.51, 13.48], [2.36, 0.69, 1.51], [7.77, 12.54, 13.45], [0.11, 3.47, 11.42], [8.41, 0.94, 0.04], [11.3, 2.66, 11.91], [5.11, 3.29, 6.45], [14.8, 11.64, 1.18], [8.86, 11.19, 6.3], [4.38, 7.46, 13.47], [8.45, 8.32, 3.04], [5.45, 13.21, 1.53], [14.78, 9.1, 9.53], [13.07, 5.71, 14.3], [12.17, 4.08, 7.95], [12.79, 8.82, 11.47], [13.99, 2.99, 6.03], [8.27, 6.71, 5.28], [7.34, 2.96, 10.02], [10.82, 6.87, 0.6], [0.93, 4.2, 2.54], [6.52, 11.9, 3.83], [10.93, 11.0, 0.32], [2.95, 4.99, 6.02], [4.23, 11.14, 0.24], [9.86, 0.41, 12.53], [9.95, 6.12, 9.41], [13.08, 5.31, 10.46], [8.64, 3.89, 2.97], [9.44, 14.72, 2.36]]}}, "density": {"method": "The volume that VASP's r²SCAN+rVV10 gave after the learned potential's quench.", "known_error": "It was about 4% under the measured density in 32 chalcogenide glasses and films.", "g_per_cm3": 5.58}, "thermal_conductivity": {"method": "Calculated by the harmonic theory of Allen and Feldman, in r²SCAN+rVV10 without spin, by our plane-wave PAW DFT code. That relaxed the cell's atoms again at its volume, to 0.003 eV/Å, and found its force constants by perturbation theory, at 300 eV and Γ. They were interpolated to 4×4×4 wavevectors, with the long-ranged forces of the Born charges. A mode's diffusivity sums its couplings to the others by the heat flux, and we gave that sum's delta function a Gaussian's standard deviation of 0.28 meV, which is four spacings of the lower half of the modes. The modes have Bose–Einstein statistics, and the structure is frozen at every temperature. Anharmonicity, the long free paths of sound waves, any electrons' heat and a film's interfaces are left out.", "known_error": "It usually reads low, and it failed its check on changes. For about 35 chalcogenide glasses and films at room temperature, it gave a median of about 0.75 of the measured value, and 0.6 to 1.15 for eight in ten. Most bulk selenides read about 0.7, as did Ge₂Sb₂Te₅, the best-measured film, while one laboratory's films and two Te-rich glasses mostly read high. It followed the changes among bulk Ge–Ga–Se glasses, but among like tellurides it did worse than assuming none. Other temperatures are unchecked, and many such glasses soften or crystallise below 600 K.", "cautions": ["Some of these results are doubtful; see the notes after them."], "at_300_k_w_per_m_k": 0.165, "along_x_y_and_z_at_300_k_w_per_m_k": [0.16, 0.176, 0.159], "by_temperature_w_per_m_k": {"100 K": 0.153, "150 K": 0.16, "200 K": 0.163, "250 K": 0.164, "300 K": 0.165, "400 K": 0.166, "500 K": 0.166, "600 K": 0.167}, "notes_on_the_results": {"cautions": ["In this cell, some interpolated modes away from Γ are imaginary, and are left out."]}}, "dielectric_response": {"method": "Perturbation theory in r²SCAN+rVV10 by our DFT code, on one shifted k-point, with the ions' part from the harmonic modes at Γ. One soft mode can dominate that part in a cell.", "known_error": "These weren't checked against measurements, and defect levels in a quenched cell's gap can inflate them. In 99 chalcogenide cells the electronic constant was a median 6% above that of a method in VASP, and the static one 9%. In this cell, the program warned that the k-points may be too few for this response.", "electronic_dielectric_constant": 16.3, "static_dielectric_constant": 48.0, "mean_born_charges_e": {"Sb": 3.7, "Se": -2.57, "Te": -0.76}}, "notes_on_the_results": {"remarks": ["1 of the 6 melts ended with crystallites or stacked layers, and is left out."]}, "run_times": ["r²SCAN+rVV10 relaxation, perturbation theory with a field and Allen–Feldman sums in our DFT code (100 atoms): 2,875 s on 16 vCPUs (AMD EPYC)."]}